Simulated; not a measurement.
{"formula": "PuTeCl", "space_group": "P2_1/m", "property": "refractive index and optical absorption", "method": {"name": "r²SCAN+rVV10 by independent particles, moved to HSE06's gap, without excitons, local fields, phonons or spin–orbit coupling", "program": "dft", "known_error": "We have no test on magnets, and in our tests on 54 other crystals with direct gaps over 1.2 eV, it missed the refractive index measured below the gap by 3% on average."}, "notes": ["Spin–orbit coupling, which is left out, splits a partly filled f shell, and may change the gap and this spectrum markedly.", "The onsets share the error of HSE06's gap. We have no test on such magnets, and in our tests on four magnetic dioxides of actinides HSE06 missed the measured gap by 0.3 eV on average.", "The remaining notes are on the crystal's structure and ground state.", "A partly filled 5f shell has several states in r²SCAN, and a calculation can end in one that is up to 0.1 eV per atom above the lowest, with another gap and another ranking of the magnetic orders.", "r²SCAN puts the filled 5f levels of plutonium too high and the empty ones too low, so the real gap may be much wider than r²SCAN's.", "r²SCAN+rVV10 can choose the wrong magnetic order, or give one to a crystal that really has none."], "caution": "Some of these results are doubtful; see the notes after them.", "structure": {"cell": {"a": 6.126, "b": 4.535, "c": 7.426, "beta": 109.89}, "sites": [["Pu", "2e", 0.1692, 0.25, 0.294], ["Te", "2e", 0.7108, 0.25, 0.392], ["Cl", "2e", 0.792, 0.25, 0.9243]], "relaxed_in": "r²SCAN+rVV10", "starting_structure": "a calculated one from the Alexandria database"}, "values": {"refractive_index_at_long_wavelengths": 2.49, "electronic_permittivity": 6.19, "refractive_index_at_589_nm": 3.0, "refractive_index_at_589_nm_by_polarisation": {"at 43° from c": 2.61, "at 36° from b": 2.84, "at 9° from a": 3.49}, "birefringence_at_long_wavelengths": 0.391, "birefringence_at_589_nm": 0.88, "abbe_number": null, "onset_of_direct_absorption_at_1_per_μm_eV": 1.98, "onset_above_band_gap_eV": 0.12, "onset_of_direct_absorption_at_10_per_μm_eV": 2.18, "direct_absorption_at_589_nm_per_μm": 6.8, "efficiency_of_an_ideal_solar_cell_0.5_μm_thick_by_direct_absorption_percent": 22.8}, "ground_state": {"method": "r²SCAN+rVV10", "program": "dft", "energy_above_hull_meV_per_atom": 49, "magnetic_order": "antiferromagnetic"}, "notes_on_the_results": {"notes": ["Every transition is moved up by 1.25 eV, which makes the least direct gap 1.87 eV, as in HSE06. That is also its band gap.", "The transition across r²SCAN+rVV10's least direct gap is forbidden or nearly so: its Kane energy 2|p|²/m is under 0.01 eV. No transition at that point up to 3.0 eV higher has a mean Kane energy of 1 eV.", "Some polarisation reaches 1 per μm at 1.90 eV, and at 2.04 eV all of them do, a spread of 0.14 eV. The first polarisation lies at 27° from a and the last at 32° from b, 75° apart. In between, the strongest absorption falls back to 0.95 per μm, at 1.94 eV.", "Up to 9 eV, the mean ε₂, smoothed by 0.1 eV, has peaks of 3.7 at 3.0 eV, 5.5 at 5.4 eV and 6.5 at 8.4 eV.", "Light of 589 nm lies above the direct gap, so the index there is the real part of a complex one, which we haven't tested and which can change fast with the wavelength. The mean index doesn't rise from 656 nm to 486, where it is 2.84 and 2.67, so it has no Abbe number.", "Sunlight (AM1.5G) offers 17.8 mA/cm² above the band gap of 1.87 eV, of which a film 500 nm thick on a mirror, with no reflection at its front, absorbs 15.8. With only the radiative loss of a perfect absorber with that gap, a film's efficiency would be 22.8%. That is as uncertain as the absorption near the edge.", "The shift exceeds the gap that it corrects, so the strength of the absorption near the edge is uncertain. Where that absorption is strong, the index is uncertain too, even at long wavelengths. In a magnet one shift for all transitions is crude, and those within an ion's own shell, which colour many such crystals, are missing. Its magnetic order, with its orbitals, has less symmetry than the given structure, and so adds to any difference between polarisations. Domains, or warmth, would average that part out. With Pu, spin–orbit coupling could lower the edge by anything from almost nothing to about 1.2 eV, and no value from this spectrum is corrected for that. If p, d or f levels of Pu and Te form a band edge, spin–orbit coupling mixes them, which can brighten a weak or forbidden transition, though not one that parity forbids, and can shrink the spread between polarisations. r²SCAN+rVV10 misplaces the f levels of Pu, so the transitions from or to them are unreliable.", "The remaining notes are on the crystal's structure and ground state.", "The crystal's relaxation moved far from the starting structure.", "The crystal's strongest bonds, judged by their lengths, formed layers before its relaxation, and now form a three-dimensional network.", "The crystal lies 49 meV per atom above another structure of this formula, one built by analogy in space group P4/nmm.", "The ground state's moments on plutonium are the spins alone, without the orbital moments that spin–orbit coupling brings. The real moments on plutonium, and their order, may be quite different, or they may vanish.", "In its magnetic order, a distortion strains the crystal by up to 2.5% and shifts atoms by up to 0.05 Å, which is averaged out in the structure that is given."]}, "run_times": {"this_property": ["HSE06 single point with band energies, 2 runs (12 atoms, 24 k-points, bands at 5 k-points, spin-polarised): 28 to 75 min each on 16 vCPUs (Intel Xeon).", "PBEsol+U single point, 2 runs (12 atoms, 8 k-points, spin-polarised): 26 s to 5.0 min each on 4 vCPUs (Intel Xeon).", "PBEsol+U search for the lowest filling of the orbitals (12 atoms, 8 k-points, spin-polarised, light settings): 5.5 min on 4 vCPUs (Intel Xeon).", "r²SCAN+rVV10 single point with independent-particle optics, with its SCF unconverged, 4 runs (12 atoms, 252 k-points, spin-polarised): from 14 min (1 k-point for the optics, 68 empty bands) to 29 min (116 empty bands) on 16 vCPUs (Intel Xeon), summing to 83 min.", "r²SCAN+rVV10 single point with independent-particle optics, 2 runs (12 atoms, 252 k-points, spin-polarised): 8.9 min (1 k-point for the optics, 68 empty bands) and 22 min (116 empty bands, k·p interpolation between the k-points) on 32 vCPUs (AMD EPYC).", "Together these used 66 vCPU-hours."]}}